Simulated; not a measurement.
{"formula": "MgAu8Ge2", "space_group": "C2/m", "property": "orbital make-up of the electronic states", "method": {"name": "r²SCAN, with Löwdin's projections of the states", "program": "our DFT code", "known_error": "In our tests on 61 crystals, our DFT code and VASP agreed within 0.05 eV on a centre and 1 point on a share nine times in ten, but another choice of orbitals often changes a share by 10 to 60% of itself, and typically moves a centre by 0.1 eV, or by 0.3 for an early metal's d and 0.7 for a metal's p."}, "notes": ["Our DFT code projects the states on free atoms' orbitals, made orthogonal by Löwdin's method, and our own script averages over energy, so counts and shares are approximate.", "A shell's centre is the mean energy of the middle 80% of its filled states, over all its element's atoms, and its marks are the means around their 10% and 90% points. Its count includes its share of the bonds, so a formally empty shell has one too.", "Energies are from the Fermi level, and states are counted down to −12 eV, or −17 for Ge 4s and Ge 4p. A shell may have gaps between its marks, so its centre is a mean and needn't be a level. Weight in a distant band can pull a mark far out, and the centre too.", "Densities of states are of both spins, and are converged to about 5%, except beside narrow peaks and in dips. Those at the Fermi level are averaged over about 0.1 eV, so beside a steep edge they take in its tail.", "These states are calculated without spin–orbit coupling, which would split Au 5d."], "caution": "Some of these results are doubtful; see the notes after them.", "structure": {"cell": {"a": 15.734, "b": 3.72, "c": 7.175, "beta": 106}, "sites": [["Mg", "2a", 0, 0, 0], ["Au", "4i", 0.1245, 0, 0.3918], ["Au", "4i", 0.1568, 0, 0.8241], ["Au", "4i", 0.3582, 0, 0.8994], ["Au", "4i", 0.4868, 0, 0.2925], ["Ge", "4i", 0.2863, 0, 0.3561]], "relaxed_in": "r²SCAN", "starting_structure": "a calculated one from the Alexandria database"}, "values": {"filled_shells": {"Au 5d": {"electrons_per_atom": 9.7, "centre_eV": -4.7, "lower_mark_eV": -6.4, "upper_mark_eV": -2.9}, "Ge 4s": {"electrons_per_atom": 1.7, "centre_eV": -8.37, "lower_mark_eV": -11.3, "upper_mark_eV": -1.7}, "Ge 4p": {"electrons_per_atom": 2.8, "centre_eV": -4.09, "lower_mark_eV": -7.6, "upper_mark_eV": -0.6}}, "states_at_the_fermi_level_per_eV_per_atom": 0.33, "mean_states_per_eV_per_atom_in_ranges_from_the_fermi_level": {"−1.5 to 0 eV": 0.3, "−0.3 to 0 eV": 0.29, "0 to 0.3 eV": 0.31, "0 to 1.5 eV": 0.31}, "shares_at_the_fermi_level_percent": {"Ge 4p": 27, "Au 5d": 21, "Ge 4s": 6, "the rest": 46}, "states_at_the_fermi_level_per_eV_per_atom_of_its_element": {"Au 5d": 0.093, "Ge 4s": 0.11, "Ge 4p": 0.49}}, "ground_state": {"method": "r²SCAN", "program": "our DFT code", "energy_above_hull_meV_per_atom": 93, "magnetic_order": "none"}, "notes_on_the_results": {"notes": ["Within 1.5 eV of the Fermi level the density of states, per eV and atom and averaged over about 0.1 eV, is highest (0.33) at the lower end of that range. Within 1.5 eV of the Fermi level it is lowest (0.26) at −0.30 eV.", "The rest of the states lies in shells that aren't named, such as most elements' outer s, or in no orbital, as between the atoms. At the Fermi level it is so large that the named shells are a poor description. Most metals' empty p shells aren't projected on, so their neighbours' counts and shares take in part of that weight.", "The remaining notes are on the crystal's structure and ground state.", "The crystal's relaxation moved far from the starting structure."]}, "run_times": {"this_property": ["Our DFT code, r²SCAN single point with density of states (11 atoms, 500 k-points, 3,240-point k-mesh for the density of states): 68 s on 16 vCPUs (AMD EPYC)."]}}